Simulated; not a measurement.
{"formula": "Ca2SiO4", "space_group": "Pnma", "property": "surface energy and band edges", "of": {"face": "(0 1 0)", "termination": "half a plane of Ca, with O at 0.37 Å beneath it as cut"}, "method": {"name": "r²SCAN on a slab, with HSE06 for the band edges that are marked so", "program": "dft", "known_error": "In our tests on ten faces, ionisation energies were on average 0.4 eV off in HSE06 and 0.8 in r²SCAN, and up to 1.1 and 1.7 too low (MgO), and seven faces' affinities 0.3 and 0.4 eV off on average, and up to 0.9 and 1.2; the surface energy is untested."}, "notes": ["The band edges are the crystal's own, and leave out the face's states in the gap.", "The cut leaves half of one plane on each side, and a face that ends in a whole plane can have very different values.", "The cut breaks 17.6 Ca–O (2.31 to 2.39 Å) bonds per nm², for the two new faces together.", "The slab is bare and stoichiometric. A learned potential (PET-OMat) chose its cut and starting positions, from which r²SCAN relaxed it, with its middle held. A reconstruction may have been missed.", "The remaining notes are on the crystal's structure and ground state.", "The gap in r²SCAN is typically 20 to 30% too narrow, by our tests."], "caution": "Some of these results are doubtful; see the notes after them.", "values": {"surface_energy_J_per_m2": 1.24, "ionisation_energy_eV": 5.58, "electron_affinity_eV": 0.78, "ionisation_energy_hse06_eV": 6.33, "electron_affinity_hse06_eV": 0.4, "gap_at_face_eV": 3.39, "filled_surface_states_above_valence_top_eV": 0.63, "empty_surface_states_below_conduction_bottom_eV": 0.79, "tensile_surface_stress_averaged_over_directions_N_per_m": 1.2, "outer_atoms_move_out_from_slab_middle_A": {"Ca": -0.27}}, "structure": {"cell": {"a": 11.208, "b": 6.747, "c": 5.075}, "sites": [["Ca", "4a", 0, 0, 0], ["Ca", "4c", 0.2193, 0.25, 0.4904], ["Si", "4c", 0.4036, 0.25, 0.9272], ["O", "4c", 0.0391, 0.25, 0.7027], ["O", "4c", 0.4073, 0.25, 0.2475], ["O", "8d", 0.1623, 0.5555, 0.297]], "relaxed_in": "r²SCAN", "starting_structure": "a measured one from the Crystallography Open Database", "slab": {"atoms": 84, "thickness_A": 20.2, "surface_cell": {"a": 5.08, "b": 11.21, "gamma": 90.0}}}, "ground_state": {"method": "r²SCAN", "program": "dft", "energy_above_hull_meV_per_atom": 0, "magnetic_order": "none"}, "notes_on_the_results": {"notes": ["Relaxing moves O atoms by up to 1.1 Å, so the values are of a face that has rearranged, and may no longer end as it was cut."]}, "run_times": {"this_property": ["The learned potential PET-OMat, first guess at the structure, which DFT may not use (28 atoms): 11 s on 4 vCPUs (Intel Xeon).", "The learned potential PET-OMat, screening and relaxations of candidate slabs, 3 runs (at most 128 atoms): from 2.4 min (1 face) to 7.5 min (13 faces) on 16 vCPUs (Intel Xeon), summing to 12 min.", "r²SCAN relaxation in a fixed cell, 5 runs (cell with vacuum): from 73 s (28 atoms, 12 k-points, 6 steps) to 22 min (56 atoms, 8 k-points, 22 steps) on 16 vCPUs (AMD EPYC), summing to 35 min.", "r²SCAN single point, 5 runs (28 atoms): from 8 s (36 k-points) to 18 s (12 k-points, cell with vacuum) on 4 vCPUs (AMD EPYC), summing to 63 s.", "r²SCAN single point, 5 runs (cell with vacuum): from 19 s (56 atoms, 12 k-points) to 1.7 min (56 atoms, 8 k-points) on 16 vCPUs, summing to 4.2 min.", "r²SCAN single point with band energies, 2 runs (cell with vacuum): 60 s (56 atoms, 12 k-points, bands at 22 k-points) and 3.9 min (84 atoms, 8 k-points, bands at 18 k-points) on 16 vCPUs (AMD EPYC).", "r²SCAN single point with band energies, 2 runs (28 atoms, bands at 1 k-point): 8 s (18 k-points) and 8 s (16 k-points) on 4 vCPUs (AMD EPYC).", "HSE06 single point with band energies (28 atoms, 18 k-points, bands at 2 k-points): 79 s on 16 vCPUs (AMD EPYC).", "HSE06 single point, 2 runs (6 k-points, cell with vacuum): 1.7 min (28 atoms) and 11 min (56 atoms) on 16 vCPUs (AMD EPYC).", "Together these used 19 vCPU-hours.", "These runs were for 3 cuts of its faces together."]}}